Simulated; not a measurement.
{"material": "amorphous SiO₂/largely crystalline HfO₂ with an oxide layer of 50% Al and 50% Ho, at 10.9×10¹⁴ cations/cm²", "family": "thinner and thicker dipole layers between amorphous silica and largely crystalline hafnia", "design": {"dopant": "Al", "codopant": "Ho", "share": 50, "cations": 12}, "added_cations_1e14_per_cm2": {"Al": 5.44, "Ho": 5.44}, "method": "Learned potentials made this structure. NEP89 quenched the two films, and PET-MAD relaxed them, and then, with every mass set to 25 u, melted the middle of the stack at 5000 K, held it at 3200 K for 4.5 ps, cooled it to 1400 K in 9 ps and then to 100 K, and relaxed it. r²SCAN in our DFT code at 500 eV (PAW, Γ point, dipole correction) then relaxed it for up to 12 steps, towards 0.12 eV/Å. Atoms tagged 0 stayed where the potentials put them, and those tagged 2 moved as one body. The undoped stacks' and crystalline oxides' values were calculated beforehand in our DFT code, with the same PAW files. A threshold shift is the vacuum step of a blank, which is the same stack with a layer of HfO₂, less this stack's. The learned potential is poor for open 4f shells, so it melted Y in place of Ho, and only the DFT relaxation tells the two apart. There Ho is trivalent, with its 4f electrons held in the core, so their levels are left out of the gap. The blank's layer has as many cations as this one. What HSE06 adds to the blank is taken from a blank with eight. No cell was tested for whether bonds still join the silica to the hafnia.", "check_against_measurements": "At this dose the method failed its check. With La, Al and Y, mean shifts from the blank were 0.37 V off, where predicting no shift gives 0.29, though the three came out in the measured order. From the stack with no layer, which wasn't the check's zero, they were 0.20 V off. The measured values were interpolated or scaled from other doses, and the other elements and quantities are unchecked at this one. Measured with Al alone, in other stacks: +40 mV for each 10¹⁴/cm² (Suarez-Segovia et al., IEEE Electron Device Letters), and +0.12 V for 0.56 nm of its oxide (Zheng et al., IEEE Transactions on Electron Devices, 2022). No measured shift was compared for Ho.", "limits": "There is no silicon channel, gate metal or fixed charge, and the layer was put at the interface by hand. The potentials have no explicit long-range electrostatics. PET-MAD's energies favour large dipoles more than r²SCAN's do, so it probably exaggerates differences between layers. The slab's free faces can set its gap. The melt's height is fixed by an assumed volume for each oxide, which the added thickness mostly repeats.", "note": "This is one small glass. Its step scatters from glass to glass by 0.6 to 1.2 V, depending on the layer, so only the mean of many is a prediction. A state's shares are as our DFT code divides it among the atoms, and another division would give other shares.", "caution": "Some of these results are doubtful; see the notes after them.", "zero_of_the_shifts": "The blank only adds HfO₂ to HfO₂, which should shift nothing, yet its vacuum step lies 0.41 ± 0.05 V from that of the stack with no layer, for an unknown cause. So the zero of these shifts is unsure by about that much, and those from the blank were mostly more negative than the measured ones. This layer's mean shift is negative from the blank and positive from the stack with no layer, so the calculation doesn't show which way it moves a threshold.", "threshold_shift_of_all_cells_V": {"mean": -0.282, "standard_error": 0.087, "cells": 128, "mean_from_the_stack_with_no_layer": 0.128}, "r2SCAN": {"vacuum_step_hafnia_less_silica_eV": -2.047, "slab_gap_eV": 3.886, "highest_filled_state_shares": {"O": 0.95, "Si": 0.03, "Hf": 0.0, "Ho": 0.01, "Al": 0.0}, "lowest_empty_state_shares": {"O": 0.41, "Si": 0.0, "Hf": 0.59, "Ho": 0.0, "Al": 0.0}, "threshold_shift_V": 0.579, "largest_force_left_eV_per_angstrom": 0.085, "dopants": {"Al": {"effective_coordination_number": 4.09, "oxygen_bond_angstrom": 1.787, "share_of_its_oxygens_on_Si": 0.19, "share_of_its_oxygens_on_Hf": 0.57}, "Ho": {"effective_coordination_number": 4.77, "oxygen_bond_angstrom": 2.231, "share_of_its_oxygens_on_Si": 0.54, "share_of_its_oxygens_on_Hf": 0.29}}, "Si_O_Si_bridges": 40, "oxygens_on_one_Si": 16, "O_O_bonds": 0}, "structure_from_the_learned_potentials": {"cell_angstrom": [10.5, 10.5, 30.0], "elements": "O O Si O O O O O O O Si O O O Si Si O O Si Si O O Si Si O O Si O Si Si O Si Si Si Si Si O Si Si O Si O Si O O O O O Si O O O O O O Si O O O O O O O Si O O Si O O O O O O Hf Hf Hf O O O Hf O O O O O Hf O O O Hf Hf Hf O O O Hf O O O O O Hf O O O O O O O Hf O O O O Hf O Hf O O Hf Hf O O O Hf O O O O O Hf O Hf Hf Hf Hf O Hf O O O Hf O Hf O Ho Ho O Al O Ho O O Ho O O Al Al O O O O Al Al Ho Ho O O O Al O O O O", "tags": "101000101101001011110110100000111000111111111010111100001000001000010111221122212111221111121222212112122121221211111212211122222221111211122221111111111111111111111111111111", "positions_angstrom": [[8.148, 8.78, 9.908], [10.096, 2.97, 6.068], [10.484, 0.446, 10.995], [10.276, 7.886, 8.191], [8.275, 9.634, 7.548], [0.673, 5.413, 7.31], [8.0, 3.579, 10.402], [6.567, 9.819, 5.403], [1.284, 6.168, 9.689], [0.892, 0.866, 12.256], [7.968, 6.648, 6.417], [6.118, 3.139, 13.071], [10.433, 0.871, 7.613], [6.603, 4.826, 8.409], [8.046, 6.449, 12.106], [10.237, 1.318, 6.058], [3.968, 2.846, 15.179], [6.616, 10.232, 11.684], [5.31, 3.441, 15.785], [1.573, 4.963, 10.741], [8.426, 7.992, 5.561], [3.672, 1.259, 10.841], [5.727, 4.598, 12.577], [3.906, 7.888, 7.967], [5.158, 10.359, 14.11], [9.047, 0.356, 5.434], [1.273, 0.52, 8.444], [5.052, 3.951, 6.588], [8.095, 9.594, 5.935], [8.754, 8.41, 8.5], [5.675, 4.635, 10.929], [3.24, 6.433, 12.992], [3.197, 2.397, 9.808], [2.573, 0.771, 5.904], [4.541, 2.48, 7.038], [5.128, 10.182, 6.068], [3.991, 7.821, 12.53], [0.236, 1.21, 13.738], [7.931, 9.349, 11.381], [7.659, 8.048, 12.351], [6.985, 4.786, 9.984], [2.509, 6.747, 14.459], [10.46, 3.384, 15.351], [2.763, 3.895, 10.381], [1.982, 5.791, 12.127], [2.347, 10.496, 7.34], [6.192, 4.751, 15.464], [4.578, 6.407, 7.818], [9.554, 3.284, 10.042], [0.174, 4.124, 10.877], [7.808, 6.099, 10.54], [9.728, 1.711, 10.348], [7.896, 7.128, 7.986], [5.435, 1.147, 6.75], [3.135, 2.264, 6.242], [9.962, 4.317, 7.03], [6.431, 2.174, 15.813], [4.354, 2.448, 8.645], [2.32, 7.533, 7.728], [6.473, 6.124, 6.06], [8.878, 5.3, 6.307], [1.109, 0.936, 5.223], [4.107, 8.587, 9.426], [0.96, 6.769, 8.204], [9.624, 3.639, 8.477], [4.681, 8.892, 6.954], [5.628, 5.337, 7.211], [1.829, 1.922, 9.044], [3.78, 10.468, 5.144], [9.383, 9.97, 11.662], [0.676, 2.773, 14.035], [0.834, 10.186, 9.795], [5.782, 5.659, 22.845], [7.036, 2.157, 24.426], [8.778, 3.542, 19.485], [1.366, 5.086, 17.745], [8.505, 5.661, 23.032], [5.782, 2.158, 22.844], [5.744, 0.408, 24.801], [3.38, 7.217, 19.535], [5.743, 7.414, 24.801], [2.5, 0.905, 17.523], [2.474, 3.432, 18.038], [0.068, 6.374, 18.871], [0.49, 3.91, 24.793], [9.621, 7.409, 23.319], [1.715, 0.625, 20.065], [9.874, 7.199, 21.242], [6.965, 2.769, 19.897], [3.574, 0.18, 19.006], [6.439, 1.985, 17.907], [7.039, 9.156, 24.426], [7.942, 3.626, 17.581], [3.257, 2.16, 23.041], [5.785, 9.154, 22.843], [9.619, 3.909, 23.318], [0.49, 0.409, 24.794], [4.918, 8.942, 19.081], [8.506, 9.158, 23.033], [4.83, 4.051, 21.117], [4.483, 0.283, 21.198], [4.369, 7.412, 23.331], [0.771, 4.79, 15.819], [8.186, 7.408, 24.849], [2.931, 3.91, 24.853], [4.65, 7.346, 21.205], [5.743, 3.912, 24.802], [9.766, 4.162, 21.223], [8.184, 3.909, 24.845], [1.781, 9.158, 24.426], [7.866, 5.46, 19.741], [0.489, 7.409, 24.794], [4.339, 5.251, 13.138], [5.114, 3.574, 17.454], [6.11, 5.796, 20.764], [7.43, 8.846, 15.332], [4.074, 3.938, 19.158], [0.532, 5.653, 22.837], [4.977, 5.818, 19.122], [1.783, 5.657, 24.425], [7.038, 5.659, 24.426], [1.908, 7.409, 20.968], [7.161, 7.669, 20.636], [0.239, 3.866, 18.918], [9.62, 0.41, 23.32], [3.254, 9.162, 23.041], [2.93, 0.41, 24.856], [3.255, 5.661, 23.039], [0.529, 2.157, 22.839], [8.186, 0.408, 24.848], [4.37, 0.41, 23.332], [9.705, 9.308, 19.813], [8.819, 7.302, 19.503], [1.038, 9.255, 20.613], [5.96, 9.267, 20.836], [4.371, 3.912, 23.329], [2.473, 5.283, 19.768], [0.897, 1.853, 18.31], [4.72, 1.954, 19.429], [0.531, 9.155, 22.839], [8.502, 2.158, 23.032], [1.783, 2.159, 24.425], [2.929, 7.41, 24.854], [0.665, 5.634, 20.772], [4.972, 0.466, 17.32], [0.137, 6.387, 14.414], [6.955, 1.317, 13.773], [8.977, 3.813, 14.954], [0.818, 9.685, 16.099], [9.557, 1.606, 19.297], [5.844, 8.251, 13.967], [2.392, 8.94, 19.115], [0.022, 10.425, 17.496], [3.513, 0.717, 15.481], [6.834, 5.786, 12.978], [9.144, 1.036, 13.857], [8.685, 7.929, 16.125], [9.149, 0.017, 18.594], [10.33, 8.286, 15.584], [0.13, 2.431, 16.607], [7.561, 0.315, 17.924], [2.738, 6.599, 17.46], [3.173, 7.539, 15.981], [7.87, 4.639, 16.03], [6.179, 9.148, 17.156], [4.382, 9.777, 11.135], [8.202, 8.198, 17.816], [2.483, 9.119, 16.097], [7.019, 0.362, 20.811], [5.863, 1.761, 20.945], [9.501, 6.235, 12.674], [8.702, 6.212, 15.871], [4.885, 7.834, 15.865], [1.148, 0.346, 14.79]]}, "structure_after_r2SCAN": {"cell_angstrom": [10.5, 10.5, 30.0], "elements": "O O Si O O O O O O O Si O O O Si Si O O Si Si O O Si Si O O Si O Si Si O Si Si Si Si Si O Si Si O Si O Si O O O O O Si O O O O O O Si O O O O O O O Si O O Si O O O O O O Hf Hf Hf O O O Hf O O O O O Hf O O O Hf Hf Hf O O O Hf O O O O O Hf O O O O O O O Hf O O O O Hf O Hf O O Hf Hf O O O Hf O O O O O Hf O Hf Hf Hf Hf O Hf O O O Hf O Hf O Ho Ho O Al O Ho O O Ho O O Al Al O O O O Al Al Ho Ho O O O Al O O O O", "tags": "101000101101001011110110100000111000111111111010111100001000001000010111221122212111221111121222212112122121221211111212211122222221111211122221111111111111111111111111111111", "positions_angstrom": [[8.097, 8.763, 9.888], [10.096, 2.97, 6.068], [10.47, 0.398, 10.957], [10.276, 7.886, 8.191], [8.275, 9.634, 7.548], [0.673, 5.413, 7.31], [8.0, 3.555, 10.398], [6.567, 9.819, 5.403], [1.276, 6.144, 9.682], [0.899, 0.779, 12.207], [7.968, 6.648, 6.417], [6.13, 3.092, 13.055], [10.433, 0.871, 7.613], [6.603, 4.826, 8.409], [8.036, 6.424, 12.081], [10.237, 1.318, 6.058], [3.99, 2.717, 15.086], [6.607, 10.219, 11.669], [5.335, 3.314, 15.678], [1.565, 4.927, 10.718], [8.426, 7.992, 5.561], [3.685, 1.226, 10.834], [5.735, 4.554, 12.561], [3.906, 7.888, 7.967], [5.169, 10.283, 14.05], [9.047, 0.356, 5.434], [1.273, 0.52, 8.444], [5.052, 3.951, 6.588], [8.095, 9.594, 5.935], [8.754, 8.41, 8.5], [5.672, 4.595, 10.918], [3.238, 6.376, 12.957], [3.206, 2.376, 9.809], [2.573, 0.771, 5.904], [4.541, 2.48, 7.038], [5.128, 10.182, 6.068], [3.98, 7.769, 12.497], [0.253, 1.118, 13.685], [7.912, 9.319, 11.361], [7.619, 8.019, 12.32], [6.982, 4.759, 9.976], [2.491, 6.672, 14.415], [10.454, 3.287, 15.249], [2.77, 3.874, 10.374], [1.969, 5.749, 12.107], [2.347, 10.496, 7.34], [6.206, 4.637, 15.4], [4.578, 6.407, 7.818], [9.551, 3.255, 10.033], [0.174, 4.083, 10.874], [7.794, 6.078, 10.519], [9.715, 1.677, 10.336], [7.896, 7.128, 7.986], [5.435, 1.147, 6.75], [3.135, 2.264, 6.242], [9.962, 4.317, 7.03], [6.456, 2.046, 15.711], [4.354, 2.448, 8.645], [2.32, 7.533, 7.728], [6.473, 6.124, 6.06], [8.878, 5.3, 6.307], [1.109, 0.936, 5.223], [4.108, 8.583, 9.43], [0.96, 6.769, 8.204], [9.624, 3.639, 8.477], [4.681, 8.892, 6.954], [5.628, 5.337, 7.211], [1.829, 1.906, 9.065], [3.78, 10.468, 5.144], [9.371, 9.918, 11.631], [0.708, 2.677, 13.958], [0.815, 10.147, 9.758], [5.8, 5.511, 22.722], [7.054, 2.009, 24.304], [8.789, 3.412, 19.36], [1.375, 4.963, 17.631], [8.523, 5.513, 22.909], [5.8, 2.01, 22.722], [5.762, 0.26, 24.679], [3.388, 7.075, 19.419], [5.761, 7.266, 24.678], [2.519, 0.805, 17.421], [2.483, 3.31, 17.912], [0.07, 6.243, 18.752], [0.507, 3.762, 24.67], [9.639, 7.261, 23.197], [1.71, 0.462, 19.954], [9.895, 7.064, 21.118], [6.986, 2.613, 19.782], [3.576, 0.029, 18.882], [6.458, 1.837, 17.799], [7.056, 9.008, 24.304], [7.966, 3.514, 17.465], [3.275, 2.012, 22.918], [5.803, 9.006, 22.72], [9.637, 3.761, 23.196], [0.508, 0.261, 24.671], [4.929, 8.787, 18.951], [8.524, 9.01, 22.91], [4.844, 3.903, 21.003], [4.492, 0.134, 21.082], [4.387, 7.264, 23.208], [0.754, 4.692, 15.721], [8.204, 7.259, 24.727], [2.949, 3.761, 24.73], [4.661, 7.208, 21.087], [5.761, 3.764, 24.679], [9.773, 4.019, 21.11], [8.202, 3.761, 24.722], [1.799, 9.01, 24.304], [7.869, 5.319, 19.646], [0.507, 7.261, 24.671], [4.342, 5.201, 13.12], [5.134, 3.42, 17.35], [6.113, 5.664, 20.644], [7.429, 8.718, 15.236], [4.085, 3.793, 19.037], [0.55, 5.505, 22.714], [4.991, 5.666, 19.006], [1.801, 5.509, 24.302], [7.056, 5.511, 24.304], [1.921, 7.264, 20.849], [7.176, 7.528, 20.536], [0.264, 3.746, 18.828], [9.638, 0.262, 23.198], [3.272, 9.014, 22.918], [2.948, 0.262, 24.733], [3.273, 5.513, 22.916], [0.547, 2.009, 22.716], [8.204, 0.26, 24.725], [4.388, 0.262, 23.209], [9.694, 9.172, 19.691], [8.821, 7.159, 19.387], [1.032, 9.094, 20.482], [5.968, 9.118, 20.712], [4.389, 3.764, 23.207], [2.485, 5.14, 19.654], [0.905, 1.736, 18.199], [4.728, 1.807, 19.324], [0.549, 9.006, 22.716], [8.52, 2.01, 22.91], [1.801, 2.011, 24.302], [2.947, 7.261, 24.731], [0.674, 5.484, 20.649], [4.982, 0.325, 17.206], [0.161, 6.306, 14.334], [6.97, 1.249, 13.689], [8.976, 3.704, 14.828], [0.836, 9.568, 16.004], [9.559, 1.482, 19.173], [5.828, 8.211, 13.883], [2.398, 8.792, 18.992], [0.033, 10.306, 17.391], [3.533, 0.615, 15.396], [6.839, 5.744, 12.958], [9.158, 0.959, 13.819], [8.689, 7.808, 16.02], [9.158, -0.105, 18.483], [10.342, 8.173, 15.492], [0.119, 2.333, 16.508], [7.569, 0.164, 17.812], [2.758, 6.467, 17.364], [3.186, 7.439, 15.908], [7.891, 4.533, 15.919], [6.184, 9.014, 17.041], [4.389, 9.756, 11.121], [8.167, 8.037, 17.707], [2.503, 9.017, 16.04], [7.022, 0.213, 20.69], [5.874, 1.611, 20.824], [9.501, 6.237, 12.623], [8.737, 6.097, 15.764], [4.893, 7.731, 15.759], [1.176, 0.246, 14.721]]}, "notes_on_the_results": {"known_limit": "Where our DFT code holds a lanthanide's 4f shell in the core, it uses pslibrary's PAW files with an added f projector. That projector was set by agreement with VASP, so a repeat in VASP isn't wholly independent. "}, "run_times": ["melt and quench of 2 cells with the learned potential PET-MAD, 64 runs (174 atoms): 2,247 to 5,195 s each on 4 vCPUs (AMD EPYC, Intel Xeon).", "r²SCAN relaxation in our DFT code, 128 runs (174 atoms): 154 to 872 s each on 16 vCPUs (AMD EPYC, Intel Xeon).", "HSE06 single point in our DFT code, 4 runs (174 atoms): 819 to 1,365 s each on 16 vCPUs (AMD EPYC, Intel Xeon)."]}